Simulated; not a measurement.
{"formula": "MgBr2", "space_group": "P-3m1", "property": "relaxed structure and ground state", "method": {"name": "vdW-DF3-opt2", "program": "VASP 6.6.1", "in_general": "The crystal is relaxed with density functional theory in VASP, a plane-wave PAW code, using vdW-DF3-opt2, a nonlocal van der Waals functional, with spin. DFT starts from a learned potential's guess (PET-MAD or PET-OMat) where that lies near the starting structure, and from the starting structure too where the guess goes far. A few collinear magnetic orders are tried wherever a moment survives, and the relaxation keeps the starting symmetry unless such an order lowers it. All this is at 0 K, for perfectly ordered crystals, without zero-point energy, spin–orbit coupling or a Hubbard U. VASP gives the energies, forces and stresses, and our own optimiser moves the atoms and the cell, with the stress corrected for the finite cutoff."}, "structure": {"cell": {"a": 3.835, "c": 6.206}, "sites": [["Mg", "1a", 0, 0, 0], ["Br", "2d", "1/3", "2/3", 0.2431]], "relaxed_in": "vdW-DF3-opt2", "starting_structure": "a calculated one from the Materials Project", "before_relaxation": {"space_group": "P-3m1", "cell": {"a": 3.857, "c": 6.402}, "sites": [["Mg", "1a", 0, 0, 0], ["Br", "2d", "1/3", "2/3", 0.2335]]}}, "values": {"volume_Å3_per_atom": 26.35, "density_g_per_cm3": 3.87, "formation_energy_eV_per_atom": -1.539, "band_gap_eV": 4.09, "least_direct_gap_eV": 4.09, "magnetic_order": "none"}, "measured": ["Measured at an unlisted temperature: a = 3.810 Å and c = 6.260 Å (Wyckoff, Crystal Structures, volume 1, 1963; COD 9009107). The relaxed volume is 0.4% larger. Only the cell is compared, since that entry's coordinates are uncertain."], "notes_on_the_results": {"notes": ["Relaxed MgBr₂: space group P-3m1, 3 atoms in the primitive cell, 26.35 Å³ per atom, 3.87 g/cm³", "Neighbours: Mg has 6 Br at 2.68 Å [MgBr₆ octahedron]. Br has 3 Mg at 2.68 Å. The shortest Mg–Mg distance is 3.83 Å.", "The strongest bonds, judged by their lengths, form layers, and the shortest contact between those is Br–Br at 3.88 Å.", "Formation energy: −1.539 eV per atom, from hcp Mg (space group P6_3/mmc) and solid Br₂ (space group Cmce).", "Magnetism: no moments survive from a start with parallel spins.", "Band gap (vdW-DF3-opt2): 4.09 eV, direct, at Γ."]}, "run_times": {"this_calculation": ["VASP, vdW-DF3-opt2 single point (3 atoms, 75 k-points, spin-polarised, light settings): 16 s on 16 vCPUs (Intel Xeon).", "The learned potential PET-OMat, finite-difference Hessian to precondition DFT's relaxation, 3 runs (3 atoms): 10 to 11 s each on 4 vCPUs (AMD EPYC), summing to 32 s.", "VASP, vdW-DF3-opt2 relaxation, 3 runs (3 atoms): from 28 s (75 k-points, 3 steps) to 81 s (75 k-points, 5 steps) on 16 vCPUs, summing to 2.8 min.", "VASP, vdW-DF3-opt2 single point with band energies (3 atoms, 144 k-points, bands at 129 k-points): 23 s on 16 vCPUs (Intel Xeon).", "Together these used 58 vCPU-minutes."]}}